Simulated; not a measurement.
{"formula": "La8In2Al", "space_group": "C2/m", "property": "Bader charges", "method": {"name": "r²SCAN, with Bader's analysis of the density", "program": "our DFT code", "known_error": "In our tests on over 100 crystals, our DFT code's and VASP's mean charges of an element differed by 0.01 e in the median, and by about 0.3 e at most, in perchlorates, where our DFT code's match a calculation with all the electrons."}, "notes": ["Sites are numbered by element in the order of the structure's list, and are given only where an element's atoms differ by 0.05 e or more.", "A Bader charge is not an oxidation state: in a salt it's usually smaller, and in an alloy it also counts how the atoms share the space.", "Our own script averages the atoms' charges, and gives any maximum of the density on a bond between two like atoms of a non-metal or metalloid to those atoms.", "Electrons between the atoms, as in an electride, count as an atom's unless the density has a maximum there."], "caution": "The crystal's structure or ground state is in some doubt; see the notes after the results.", "values": {"mean_charges_e": {"La": 0.69, "In": -1.84, "Al": -1.81}, "charges_of_unlike_sites_e": {"La1": 0.46, "La2": 0.82, "La3": 0.79, "La4": 0.67}, "mean_basin_volumes_Å3": {"La": 30.8, "In": 40.5, "Al": 36.9}}, "structure": {"cell": {"a": 19.19, "b": 5.446, "c": 7.495, "beta": 111.47}, "sites": [["La", "4i", 0.0918, 0, 0.4498], ["La", "4i", 0.1546, 0, 0.9401], ["La", "4i", 0.2975, 0, 0.7179], ["La", "4i", 0.4972, 0, 0.2422], ["In", "4i", 0.3238, 0, 0.2962], ["Al", "2a", 0, 0, 0]], "relaxed_in": "r²SCAN", "starting_structure": "a calculated one from the Alexandria database"}, "ground_state": {"method": "r²SCAN", "program": "our DFT code", "energy_above_hull_meV_per_atom": 44, "magnetic_order": "ferromagnetic", "kind_of_order_is_decided_in_this_method": false}, "notes_on_the_results": {"notes": ["The remaining notes are on the crystal's structure and ground state.", "The magnetic order is undecided, since the lowest states are too close to rank with confidence. DFT often gives a metal weak moments that the real one lacks, so this one's may not be real."]}, "run_times": {"this_property": ["Our DFT code, r²SCAN single point with Bader charges (11 atoms, 243 k-points, spin-polarised): 83 s on 16 vCPUs (AMD EPYC)."]}}